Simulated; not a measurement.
{"material": "amorphous SiO₂/largely crystalline HfO₂ with an oxide layer of 75% Al and 25% Sc", "family": "dipole layers between amorphous silica and largely crystalline hafnia", "design": {"dopant": "Sc", "codopant": "Al", "share": 75}, "added_cations_1e14_per_cm2": {"Al": 5.44, "Sc": 1.81}, "method": "Learned potentials made this structure. NEP89 quenched the two films, and PET-MAD relaxed them, and then, with every mass set to 25 u, melted the middle of the stack at 5000 K, held it at 3200 K for 4.5 ps, cooled it to 1400 K in 9 ps and then to 100 K, and relaxed it. r²SCAN at 500 eV (PAW, Γ point, dipole correction) then relaxed it for up to 12 steps, towards 0.12 eV/Å. Atoms tagged 0 stayed where the potentials put them, and those tagged 2 moved as one body. The undoped stacks' and crystalline oxides' values were calculated beforehand in the DFT code, with the same PAW files. A threshold shift is the vacuum step of a blank, which is the same stack with a layer of HfO₂, less this stack's.", "check_against_measurements": "This method missed its check: for six elements, differences between mean shifts were 0.32 V off, where 0.25 was allowed and predicting no change gives 0.44. That supports a large change's direction, and not its size. The other quantities are unchecked. Measured with Al alone, in other stacks: +40 mV for each 10¹⁴/cm² (Suarez-Segovia et al., IEEE Electron Device Letters), and +0.12 V for 0.56 nm of its oxide (Zheng et al., IEEE Transactions on Electron Devices, 2022). Measured with Sc alone, in other stacks: −0.05 V for a whole film of its oxide, with fixed charge taken out (Adachi et al., ECS Transactions 11(4), 157, 2007).", "limits": "There is no silicon channel, gate metal or fixed charge, and the layer was put at the interface by hand. The potentials have no explicit long-range electrostatics. PET-MAD's energies favour large dipoles more than r²SCAN's do, so it probably exaggerates differences between layers. The slab's free faces can set its gap. The melt's height is fixed by an assumed volume for each oxide, which the added thickness mostly repeats.", "note": "This is one small glass. Its step scatters from glass to glass by 0.6 to 1.2 V, depending on the layer, so only the mean of many is a prediction. A state's shares are as the DFT code divides it among the atoms, and another division would give other shares.", "zero_of_the_shifts": "The blank only adds HfO₂ to HfO₂, which should shift nothing, yet its vacuum step lies 0.26 ± 0.05 V from that of the stack with no layer, for an unknown cause. So the zero of these shifts is unsure by about that much, and those from the blank were mostly more negative than the measured ones.", "threshold_shift_of_all_cells_V": {"mean": 0.098, "standard_error": 0.076, "cells": 128, "mean_from_the_stack_with_no_layer": 0.363}, "r2SCAN": {"vacuum_step_hafnia_less_silica_eV": -0.722, "slab_gap_eV": 4.301, "highest_filled_state_shares": {"Si": 0.0, "O": 0.96, "Hf": 0.04, "Al": 0.0, "Sc": 0.0}, "lowest_empty_state_shares": {"Si": 0.03, "O": 0.42, "Hf": 0.35, "Al": 0.03, "Sc": 0.17}, "threshold_shift_V": -0.545, "largest_force_left_eV_per_angstrom": 0.101, "dopants": {"Al": {"effective_coordination_number": 3.74, "oxygen_bond_angstrom": 1.771, "share_of_its_oxygens_on_Si": 0.55, "share_of_its_oxygens_on_Hf": 0.5}, "Sc": {"effective_coordination_number": 4.6, "oxygen_bond_angstrom": 2.049, "share_of_its_oxygens_on_Si": 0.38, "share_of_its_oxygens_on_Hf": 0.62}}, "Si_O_Si_bridges": 42, "oxygens_on_one_Si": 13, "O_O_bonds": 0}, "structure_from_the_learned_potentials": {"cell_angstrom": [10.5, 10.5, 29.0], "elements": "Si O Si O O O O O O Si O O Si O O O Si O O O Si O O O Si O O O O O Si O Si Si Si Si Si Si O O O O O Si Si O O O Si O O Si O Si Si O O Si O Si O O O O Si O O O O O Si O O O O Hf O O O O Hf O O Hf O Hf Hf O O O O O Hf O Hf O Hf O Hf Hf Hf O Hf O Hf O Hf O Hf O O Hf O O Hf O Hf O O O O O O Hf Hf Hf Hf O O O O Hf O O O O O O O O O Hf O O O Al O O Sc O O Al O Al O Al O Al O O O Al O Sc", "tags": "11010110011110111000000011111010111100011100100100101001100110111001000112222112122212121111211211121212221122211211221112111221122222221111221211111111111111111111", "positions_angstrom": [[7.113, 7.553, 12.539], [9.966, 2.918, 11.757], [9.562, 9.841, 6.687], [8.202, 8.363, 13.433], [8.583, 8.67, 6.079], [6.776, 6.159, 13.269], [4.994, 3.976, 12.824], [3.155, 3.699, 8.242], [9.185, 4.072, 5.982], [3.552, 4.165, 13.559], [1.672, 8.752, 10.081], [2.71, 2.829, 13.918], [8.138, 8.114, 9.774], [2.905, 9.26, 7.975], [3.018, 0.521, 10.075], [5.995, 3.285, 10.392], [2.971, 9.516, 9.54], [1.441, 1.63, 7.678], [7.373, 2.01, 6.162], [2.531, 6.176, 7.692], [7.741, 3.559, 6.613], [5.068, 5.57, 7.972], [2.299, 7.861, 5.751], [6.284, 1.317, 8.433], [0.559, 1.956, 10.973], [1.397, 2.918, 10.009], [9.731, 7.795, 9.764], [7.271, 2.698, 12.676], [10.317, 0.764, 10.117], [8.574, 0.166, 7.704], [8.82, 0.458, 10.65], [7.752, 3.458, 8.269], [4.332, 8.471, 11.768], [6.937, 2.52, 9.326], [5.749, 2.84, 11.971], [8.824, 2.266, 12.751], [7.122, 0.737, 7.177], [2.515, 6.272, 6.074], [0.587, 4.054, 7.698], [3.526, 7.138, 12.143], [4.787, 1.566, 11.978], [3.38, 5.582, 10.082], [2.121, 0.061, 5.774], [1.067, 1.28, 6.109], [8.955, 8.348, 14.929], [4.037, 5.784, 5.598], [10.129, 0.573, 5.774], [1.075, 6.525, 11.176], [3.575, 5.255, 8.526], [0.416, 9.106, 7.199], [9.499, 2.426, 14.218], [7.108, 8.424, 6.778], [5.783, 8.485, 12.436], [5.492, 5.781, 6.411], [1.964, 9.177, 6.649], [8.016, 9.653, 10.294], [9.044, 0.634, 12.331], [1.657, 3.068, 8.414], [7.347, 8.009, 8.337], [2.594, 6.023, 11.426], [7.508, 7.233, 10.979], [6.373, 9.893, 6.618], [4.299, 8.762, 10.181], [2.508, 4.825, 12.479], [0.48, 7.996, 10.813], [0.985, 2.749, 5.4], [1.237, 5.369, 5.526], [7.978, 1.76, 10.293], [6.233, 7.219, 6.145], [6.572, 4.59, 6.085], [0.334, 4.105, 6.097], [7.835, 8.583, 16.087], [1.617, 10.179, 14.37], [2.343, 8.119, 21.78], [0.58, 3.186, 23.595], [4.092, 7.006, 22.066], [5.837, 5.599, 21.581], [0.583, 1.528, 19.591], [4.006, 1.182, 19.922], [7.596, 0.379, 23.532], [5.92, 0.477, 19.431], [4.088, 3.19, 23.593], [0.586, 0.377, 23.538], [4.085, 1.755, 22.068], [7.636, 6.949, 19.968], [0.592, 7.003, 22.073], [9.298, 5.785, 19.433], [7.584, 3.189, 23.591], [0.25, 4.332, 19.443], [4.554, 0.316, 14.676], [3.795, 9.002, 19.424], [4.02, 2.662, 16.369], [9.334, 4.338, 23.168], [7.686, 1.362, 19.993], [7.153, 3.445, 17.509], [2.33, 0.342, 21.583], [9.364, 10.495, 19.438], [2.324, 9.923, 17.53], [3.691, 4.527, 16.782], [2.334, 4.338, 23.168], [2.37, 10.314, 19.588], [5.836, 2.87, 21.773], [0.826, 9.883, 16.242], [4.084, 5.63, 23.534], [0.582, 1.752, 22.066], [4.098, 8.438, 23.595], [5.953, 5.945, 19.37], [0.619, 6.793, 19.947], [5.837, 4.34, 23.162], [7.591, 8.438, 23.593], [5.842, 8.122, 21.771], [3.833, 8.25, 17.522], [2.375, 3.896, 18.234], [9.335, 5.598, 21.587], [2.134, 5.608, 19.446], [5.334, 4.682, 17.892], [9.345, 9.591, 23.164], [9.345, 8.12, 21.779], [9.63, 10.013, 14.69], [0.514, 9.488, 19.744], [7.593, 4.569, 19.121], [0.596, 8.435, 23.6], [9.743, 10.483, 17.401], [5.264, 1.163, 16.226], [0.561, 2.874, 18.148], [7.587, 1.754, 22.062], [5.845, 9.588, 23.163], [9.122, 2.794, 17.476], [5.761, 7.416, 17.881], [5.839, 0.346, 21.581], [7.583, 5.631, 23.54], [7.592, 7.005, 22.067], [4.088, 0.379, 23.536], [2.333, 2.866, 21.783], [9.34, 0.345, 21.576], [2.328, 5.594, 21.585], [4.041, 6.309, 19.978], [9.589, 6.184, 17.588], [5.455, 9.945, 17.423], [7.561, 9.559, 18.922], [0.586, 5.627, 23.545], [2.343, 9.588, 23.168], [5.939, 1.972, 18.154], [9.334, 2.873, 21.774], [0.766, 1.709, 16.245], [6.879, 8.758, 17.509], [0.113, 8.858, 12.122], [3.426, 8.451, 15.593], [0.972, 3.061, 14.76], [0.056, 8.019, 15.732], [7.13, 1.744, 15.899], [7.519, 5.62, 14.688], [3.777, 5.076, 14.876], [3.242, 0.818, 11.778], [8.998, 6.503, 14.888], [3.344, 9.663, 14.359], [7.134, 4.498, 15.848], [0.232, 10.229, 13.163], [0.778, 4.729, 15.778], [1.392, 1.12, 12.145], [2.839, 6.46, 17.67], [10.34, 6.201, 16.054], [3.464, 9.663, 12.532], [9.029, 1.332, 15.966]]}, "structure_after_r2SCAN": {"cell_angstrom": [10.5, 10.5, 29.0], "elements": "Si O Si O O O O O O Si O O Si O O O Si O O O Si O O O Si O O O O O Si O Si Si Si Si Si Si O O O O O Si Si O O O Si O O Si O Si Si O O Si O Si O O O O Si O O O O O Si O O O O Hf O O O O Hf O O Hf O Hf Hf O O O O O Hf O Hf O Hf O Hf Hf Hf O Hf O Hf O Hf O Hf O O Hf O O Hf O Hf O O O O O O Hf Hf Hf Hf O O O O Hf O O O O O O O O O Hf O O O Al O O Sc O O Al O Al O Al O Al O O O Al O Sc", "tags": "11010110011110111000000011111010111100011100100100101001100110111001000112222112122212121111211211121212221122211211221112111221122222221111221211111111111111111111", "positions_angstrom": [[7.009, 7.52, 12.512], [9.907, 2.905, 11.742], [9.562, 9.841, 6.687], [8.139, 8.292, 13.38], [8.583, 8.67, 6.079], [6.61, 6.151, 13.252], [4.912, 3.939, 12.781], [3.155, 3.699, 8.242], [9.185, 4.072, 5.982], [3.469, 4.106, 13.522], [1.587, 8.752, 10.023], [2.632, 2.755, 13.828], [8.097, 8.084, 9.785], [2.905, 9.26, 7.975], [2.932, 0.516, 10.1], [5.952, 3.284, 10.365], [2.907, 9.521, 9.544], [1.441, 1.63, 7.678], [7.373, 2.01, 6.162], [2.531, 6.176, 7.692], [7.741, 3.559, 6.613], [5.068, 5.57, 7.972], [2.299, 7.861, 5.751], [6.284, 1.317, 8.433], [0.515, 1.949, 10.965], [1.36, 2.916, 10.004], [9.676, 7.732, 9.755], [7.205, 2.683, 12.641], [10.271, 0.772, 10.088], [8.574, 0.166, 7.704], [8.785, 0.442, 10.628], [7.752, 3.458, 8.269], [4.262, 8.468, 11.759], [6.92, 2.525, 9.322], [5.685, 2.811, 11.937], [8.752, 2.244, 12.715], [7.122, 0.737, 7.177], [2.515, 6.272, 6.074], [0.587, 4.054, 7.698], [3.49, 7.117, 12.143], [4.743, 1.524, 11.941], [3.368, 5.571, 10.079], [2.121, 0.061, 5.774], [1.067, 1.28, 6.109], [8.818, 8.256, 14.904], [4.037, 5.784, 5.598], [10.129, 0.573, 5.774], [1.056, 6.511, 11.144], [3.575, 5.255, 8.526], [0.416, 9.106, 7.199], [9.395, 2.365, 14.193], [7.108, 8.424, 6.778], [5.718, 8.504, 12.41], [5.492, 5.781, 6.411], [1.964, 9.177, 6.649], [7.994, 9.63, 10.286], [8.99, 0.609, 12.308], [1.657, 3.068, 8.414], [7.347, 8.009, 8.337], [2.567, 6.005, 11.417], [7.42, 7.203, 10.957], [6.373, 9.893, 6.618], [4.224, 8.754, 10.176], [2.444, 4.803, 12.454], [0.432, 7.968, 10.782], [0.985, 2.749, 5.4], [1.237, 5.369, 5.526], [7.94, 1.748, 10.293], [6.233, 7.219, 6.145], [6.572, 4.59, 6.085], [0.334, 4.105, 6.097], [7.651, 8.482, 16.02], [1.471, 10.083, 14.347], [2.18, 7.804, 21.739], [0.417, 2.871, 23.554], [3.929, 6.69, 22.026], [5.674, 5.284, 21.54], [0.41, 1.284, 19.589], [3.854, 0.896, 19.874], [7.433, 0.064, 23.491], [5.775, 0.266, 19.38], [3.925, 2.875, 23.553], [0.423, 0.062, 23.497], [3.923, 1.44, 22.028], [7.469, 6.708, 19.927], [0.429, 6.688, 22.033], [9.136, 5.57, 19.375], [7.421, 2.874, 23.55], [0.055, 4.093, 19.405], [4.395, 0.162, 14.655], [3.538, 8.68, 19.366], [3.871, 2.501, 16.322], [9.171, 4.023, 23.128], [7.543, 1.107, 19.952], [6.97, 3.288, 17.42], [2.167, 0.027, 21.543], [9.185, 10.248, 19.397], [2.212, 9.798, 17.455], [3.526, 4.362, 16.743], [2.171, 4.022, 23.128], [2.19, 10.053, 19.54], [5.673, 2.555, 21.733], [0.672, 9.822, 16.229], [3.921, 5.314, 23.494], [0.419, 1.437, 22.026], [3.935, 8.123, 23.554], [5.787, 5.727, 19.321], [0.467, 6.537, 19.913], [5.674, 4.024, 23.122], [7.428, 8.123, 23.552], [5.679, 7.807, 21.731], [3.667, 8.052, 17.448], [2.15, 3.688, 18.126], [9.172, 5.283, 21.547], [1.966, 5.364, 19.397], [5.171, 4.482, 17.838], [9.182, 9.276, 23.123], [9.182, 7.805, 21.739], [9.482, 9.942, 14.665], [0.339, 9.227, 19.617], [7.437, 4.368, 19.035], [0.434, 8.12, 23.56], [9.568, 10.396, 17.362], [5.097, 0.992, 16.208], [0.364, 2.631, 18.143], [7.424, 1.439, 22.022], [5.682, 9.272, 23.123], [8.949, 2.656, 17.393], [5.592, 7.21, 17.813], [5.676, 0.031, 21.54], [7.42, 5.316, 23.5], [7.429, 6.69, 22.027], [3.926, 0.064, 23.496], [2.17, 2.551, 21.742], [9.177, 0.03, 21.536], [2.165, 5.279, 21.544], [3.88, 6.029, 19.936], [9.482, 6.008, 17.542], [5.277, 9.748, 17.402], [7.397, 9.32, 18.868], [0.423, 5.312, 23.504], [2.18, 9.273, 23.128], [5.806, 1.777, 18.119], [9.171, 2.558, 21.734], [0.623, 1.576, 16.192], [6.696, 8.562, 17.452], [0.038, 8.827, 12.079], [3.258, 8.267, 15.516], [0.879, 2.946, 14.71], [-0.121, 7.935, 15.7], [6.945, 1.602, 15.824], [7.335, 5.543, 14.649], [3.694, 4.97, 14.863], [3.166, 0.809, 11.813], [8.824, 6.404, 14.862], [3.176, 9.526, 14.336], [6.972, 4.391, 15.782], [0.096, 10.169, 13.155], [0.652, 4.65, 15.621], [1.31, 1.103, 12.147], [2.681, 6.256, 17.63], [10.196, 6.091, 15.989], [3.35, 9.628, 12.512], [8.852, 1.22, 15.895]]}, "run_times": ["melt and quench of 2 cells with the learned potential PET-MAD, 64 runs (164 atoms): 2,439 to 7,395 s each on 4 vCPUs (AMD EPYC, Intel Xeon).", "r²SCAN relaxation, 128 runs (164 atoms): 96 to 941 s each on 16 vCPUs (AMD EPYC, Intel Xeon).", "HSE06 single point, 4 runs (164 atoms): 360 to 808 s each on 16 vCPUs (AMD EPYC, Intel Xeon)."]}